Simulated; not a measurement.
{"formula": "NaF", "space_group": "Fm-3m", "property": "the electronic and static permittivities, Born charges and optical vibrations at Γ", "method": {"name": "the dielectric response, starting from the crystal as relaxed in revPBE+D3", "program": "our DFT code", "run_in": "revPBE+D3", "as_run": ["Our DFT code calculated the response to a field and the vibrations at Γ by perturbation theory in revPBE+D3, for the relaxed crystal."], "by_quantity": ["birefringence: revPBE+D3, of the electrons alone, at long wavelengths; in size", "refractive index: revPBE+D3, of the electrons alone, at long wavelengths"], "in_general": "Perturbation theory gives the electronic permittivity and, except in most magnets, the Born charges. Where it can't take the ground state's functional, another stands in. Harmonic vibrations give the ions' part. Against measurements, r²SCAN's electronic permittivity was typically 5% off (HSE06's 2%), at worst 31% high or 66% low, and the top frequency 3%. Across 120 crystals, r²SCAN's static permittivity was typically 4% off below 20, and 21% above. Our DFT code gives the electrons' response and force constants. A repeat uses VASP. Our own scripts take slopes where runs give only forces or Berry phases, impose symmetry and sum rules, find the modes, and apply Gonze and Lee's formulas."}, "notes": ["Our DFT code calculated the response to a field and the vibrations at Γ by perturbation theory in revPBE+D3, for the relaxed crystal."], "structure": {"cell": {"a": 4.658}, "sites": [["Na", "4a", 0, 0, 0], ["F", "4b", 0.5, 0.5, 0.5]], "relaxed_in": "revPBE+D3", "starting_structure": "a measured one from the Crystallography Open Database"}, "values": {"electronic_permittivity": 1.85, "static_permittivity": 5.0, "refractive_index": 1.358, "birefringence": 0, "lowest_optical_vibration_at_Γ_in_cm⁻¹": 247, "highest_vibration_at_Γ_without_the_longitudinal_shift_in_cm⁻¹": 247, "highest_vibration_at_Γ_with_the_longitudinal_shift_in_cm⁻¹": 407}, "notes_on_the_results": {"notes": ["Electronic permittivity ε∞, with the ions held: 1.85. Well below the gap and above the vibrations, the mean gives a refractive index of 1.358.", "Born charges in e, as means over directions: Na +1.02, F −1.02.", "Static permittivity, with the ions free and the cell held: 5.01. The ions' part comes from the vibration at 247 cm⁻¹, whose kinetic energy is 55% F and 45% Na.", "Optical vibrations at Γ, without the longitudinal shift, in cm⁻¹: 247* (×3). Those marked * are infrared-active. With the field that a long polar wave brings, the highest frequency in any direction is 407 cm⁻¹."]}, "run_times": {"this_calculation": ["Our DFT code, revPBE+D3 DFPT Γ-point phonons, permittivity and Born charges with their ground state (2 atoms, 7×7×7 k-mesh): 2 s on 4 vCPUs (Intel Xeon)."]}}